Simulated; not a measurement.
{"formula": "ZnAs2", "space_group": "P4_32_12", "property": "point defect", "of": {"defect": "O on As's site", "site": ["As", "8b", 0.004, 0.9796, 0.8736]}, "method": {"name": "HSE06 supercell at one k-point, with the atoms held where r²SCAN left them after a search in PBEsol, and corrected for its size", "program": "VASP 6.6.1, with our DFT code for the band gap and the permittivities, and pydefect 0.10.1 for the correction"}, "notes": ["Charges from +1 to −1 were calculated, in a supercell of 96 atoms whose images lie 10.8 Å apart. There, at one mean-value k-point, away from Γ, VASP relaxed twelve defect structures with PBEsol, and then, with r²SCAN, the best at each charge that the defect held. A relaxation stops, often at its first step in the second functional, once it is predicted to gain under 4 meV more in the first or 8 meV in the second, and that gain is counted. One that runs out of steps may have up to 50 meV left. The size correction (after Kumagai and Oba) uses a static permittivity of 11.2 to 12.0 by axis. Of two sites it is on the one that is lowest at a charge of +1, by 0.51 eV in PBEsol. Its other charges were started only there, and on another site its levels may differ.", "Only the nearest neighbours are listed, so longer bonds may be left out.", "The remaining notes are on the crystal's structure and ground state.", "The gap in r²SCAN is typically 20 to 30% too narrow, by our tests."], "caution": "Some of these results are doubtful; see the notes after them.", "values": {"host_band_gap_eV": 1.73, "stable_charges": [1, 0, -1], "transition_levels": [{"charges": "+1/0", "above_valence_band_eV": 0.84, "below_conduction_band_eV": 0.89}, {"charges": "0/-1", "above_valence_band_eV": 0.95, "below_conduction_band_eV": 0.78}]}, "structure": {"cell": {"a": 5.378, "c": 19.338}, "sites": [["Zn", "8b", 0.14, 0.3498, 0.1983], ["As", "8b", 0.004, 0.9796, 0.8736], ["As", "8b", 0.1728, 0.6886, 0.4455]], "relaxed_in": "r²SCAN", "starting_structure": "a guess, made by putting other elements into another crystal's structure, and relaxing or resizing it with learned potentials"}, "ground_state": {"method": "r²SCAN", "program": "our DFT code", "energy_above_hull_meV_per_atom": 0, "magnetic_order": "none"}, "notes_on_the_results": {"notes": ["VASP then ran HSE06 on three of the defect's structures and on the perfect cell, with the atoms held. Those are the states that were stable in r²SCAN or might become so, and the hybrid hasn't tested any other charge. The valence-band top is the perfect cell's highest level, moved by r²SCAN's step from its k-point to the true top, and the gap of 1.7 eV is HSE06's by our DFT code.", "As the Fermi level rises through the gap, the defect's charge goes from +1 to 0, then −1. (+1/0) lies 0.84 eV above the valence-band top and 0.89 eV below the conduction-band bottom. (0/−1) lies 0.95 eV above the valence-band top and 0.78 eV below the conduction-band bottom.", "Counting from the valence-band top, the study from r²SCAN's energies, in the same gap, has (+1/0) at 0.63 eV; (0/−1) at 0.89 eV.", "At a charge of +1, it has 2 As at 1.90 to 1.96 Å and 1 Zn at 2.40 Å, where As had 2 As at 2.40 to 2.45 Å and 2 Zn at 2.47 Å (of which 1 Zn is now 3.37 Å away), and lies 0.5 Å off the site. At a charge of 0, with one unpaired electron and 62% of the atoms' spin on one As, it has 1 As at 1.87 Å and 2 Zn at 2.08 Å, where As had 2 As at 2.40 to 2.45 Å and 2 Zn at 2.47 Å (of which 1 As is now 3.01 Å away), and lies 0.5 Å off the site. At a charge of −1, it has 1 As at 1.85 Å and 2 Zn at 2.03 to 2.08 Å, where As had 2 As at 2.40 to 2.45 Å and 2 Zn at 2.47 Å (of which 1 As is now 2.98 Å away), and lies 0.8 Å off the site.", "The charge 0 is stable by only 0.05 eV, which is within this method's error, so it may not be stable at all.", "Another form of this crystal is 4 meV per atom lower, so this one may be unstable to a distortion that this supercell can't hold."], "on_the_method": {"known_error": "Twenty donors' levels were 0.13 eV from measured ones on average, but the eight deeper than 0.1 eV were 0.3 off and the worst 1.2."}}, "run_times": {"this_property": ["Our DFT code, r²SCAN single point (24 atoms, 18 k-points): 18 s on 4 vCPUs (AMD EPYC).", "Our DFT code, HSE06 single point with band energies (24 atoms, 36 k-points, bands at 2 k-points): 3.9 min on 32 vCPUs (AMD EPYC).", "Our DFT code, r²SCAN single point with band energies (24 atoms, 36 k-points, bands at 4 k-points): 36 s on 4 vCPUs (AMD EPYC).", "Our DFT code, r²SCAN DFPT Γ-point phonons, permittivity and Born charges with their ground state (24 atoms, 50 k-points, 144-point k-mesh for the density and further k-points of its own for the field's response): 5.0 min on 16 vCPUs (AMD EPYC).", "pydefect, finite-size charge corrections, 13 runs: 2 to 3 s each on 4 vCPUs, summing to 30 s.", "Its runs, timed or not, include those on the perfect crystal, and the semilocal search for the defect's structures."]}}